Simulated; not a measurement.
{"molecule": "NbO2F", "what": "How fluorodioxoniobium ionises, takes up an electron and breaks into ions, in the gas", "formula": "FNbO2", "about": "Each species is calculated as one molecule in vacuum, in its lowest form found. Molecules are chosen to fill series, and some have never been made.", "series": ["The ions of MO2F, in the gas", "The ions of NbO2X, in the gas", "The ions of NbOₙF, in the gas", "Ions by the loss of O from MO2F, in the gas", "Ions by the loss of O from NbO2X, in the gas", "Ions by the loss of F from MO2F, in the gas", "Ions by the loss of X from NbO2X, in the gas", "Ions by the loss of F from NbOₙF, in the gas"], "method": {"program": "PySCF 2.15.1, with density fitting. Our own code converges most of its orbitals, by direct minimisation, moves the atoms, and does some of its sums in a faster order.", "structures": "Relaxed in ωB97X-D3(BJ) and def2-TZVP (def2-SVP on C and H past 12 atoms), with core potentials beyond Kr, and with diffuse s and p functions for an anion. Differences of its forces gave the harmonic vibrations. Hirshfeld's charges and spins rest on spherical, spin-restricted Hartree–Fock atoms in their ground configurations, with fractional fillings.", "search": "A neutral's shapes, conformers and spins were searched with the learned potential OrbMol-v2, and then with DFT. Each ion was relaxed in its likely spins, first in def2-SVP, from the neutral's structure, from forms that the potential proposed and, with up to 8 atoms, from stretched and bent ones. It's the lowest form that any start reached, even if its bonds changed. Other isomers weren't searched for, and may lie lower.", "energies": "Differences of single points on those structures, with all electrons and scalar relativity (X2C), in x2c-TZVPPall with diffuse s, p and d functions (on H, x2c-TZVPall with a diffuse s). Each electronic state is the lowest found in ωB97X-D3(BJ), and the other methods start from it. Open shells are unrestricted, and so is a singlet where that was found to lower it. The main method is ωB97M-V, whose VV10 term is added after convergence, and B2GP-PLYP is a double hybrid. Each species has the spin that is lowest in ωB97M-V, unless all three other functionals put another lower. PBE0, and r²SCAN more so, tend to spread a hole or an extra electron too widely, which makes such ions too stable. An anion counts only if it holds its electron, in ωB97M-V and at its own structure, since the energy of one that doesn't depends on the basis.", "CCSD(T)": "On BHandHLYP's determinant of the same state, in x2c-QZVPPall with diffuse s to f functions (on H, x2c-TZVPPall with diffuse s and p). The empty orbitals are cut to the natural ones with fillings over about 10⁻⁴, and MP2 adds the rest. The valence is correlated, with the outer core of groups 1 to 12 and the filled d shell of groups 13 and 14. It isn't extrapolated to a complete basis.", "shared_terms": "Every method's value includes the same spin–orbit shift, from two-component X2C with Boettger's screening, in a split-valence basis, with 30% exact and 70% non-collinear Slater exchange, whose spin part is scaled where a transition metal's spin would otherwise change. In tests that scaling itself lowered a state by up to 0.14 eV (2% of an ionisation energy), and which states had it isn't recorded. The shift can also miss much of a degenerate level's lowering, which matters most in small radicals of heavy metals. Adiabatic values and thresholds are for 0 K, with the same unscaled zero-point energies. Vertical ones have none. An affinity is positive where the anion lies below the neutral."}, "checks_against_measurements": ["On 24 measured vertical ionisation energies of transition metals' compounds (d⁰ and d¹⁰ halides and oxides, metallocenes and two carbonyls), ωB97M-V is off by a mean of 0.22 eV (2.3%), which passes the limit of 5% that was set beforehand, as do its trends. It had no case like this one, so this counts as unchecked.", "On 23 measured adiabatic ionisation energies of transition metals' compounds (small oxides, carbonyls, Cp compounds and three monofluorides), ωB97M-V is off by a mean of 0.22 eV (2.9%), which passes the limit of 5% that was set beforehand, as do its trends. It had no case like this one, so this counts as unchecked.", "On 36 measured adiabatic electron affinities of transition metals' compounds (mostly oxides and carbonyls, with only two halides), ωB97M-V is off by a mean of 0.20 eV (9.8%), which passes the limit of 12% that was set beforehand, as do its trends. It had no case like this one, so this counts as unchecked.", "On 14 measured vertical detachment energies (two thirds of them of metal halides' closed-shell anions), ωB97M-V is off by a mean of 0.13 eV (2.7%), but that is too few to judge. It gave no value for 1 more. Its mean signed error is -2.0%, and its largest is 0.22 eV. Its differences between related molecules are 17% off, and 5 of the 5 that are clearly not zero have the right sign. The other methods' mean errors are PBE0-D3(BJ) 11.1% on 14, r²SCAN-D4 15.0% on 14, B2GP-PLYP-D3(BJ) 5.4% on 14, CCSD(T) 1.2% on 14.", "On 16 measured thresholds of dissociative ionisation (of halomethanes, three hydrides and three carbonyls), ωB97M-V is off by a mean of 0.25 eV (2.1%), which passes the limit of 3% that was set beforehand, as do its trends. It had no case like this one, so this counts as unchecked.", "Vertical affinities and the other thresholds have no check of their own."], "check_of_the_search": "120 of these molecules, of up to 25 atoms, were drawn at random and calculated again from other starts, with twice the search. Of 63 main-group ones, 59 kept their ionisation energies and adiabatic affinity within 0.05 eV (about 0.5% of an ionisation energy), and in 1 a value changed by over 0.2 eV or only one search found the ion. Of 57 with a transition metal, 54 kept their ionisation energies and adiabatic affinity within 0.05 eV (about 0.5% of an ionisation energy), and in none a value changed by over 0.2 eV or only one search found the ion.", "check_in_a_second_code": "Psi4 1.11 repeated ωB97M-V's single points for 56 small molecules drawn at random, from its own first guess and with no search for the electronic state. Of 99 adiabatic ionisation energies and affinities, 88 agree within 0.02 eV (about 0.2% of an ionisation energy, or 1% of an affinity), and 9 differ by over 0.1 eV. In 8 of those Psi4's total energies are the higher, as they would be if it stopped in a higher state. The median difference is 0.3 meV. ", "doubts": ["Some of these results are doubtful; see the notes after them."], "ionisation": {"vertical_ionisation_energy": {"eV": {"ωB97M-V": 11.15, "PBE0-D3(BJ)": 10.97, "r²SCAN-D4": 10.85, "B2GP-PLYP-D3(BJ)": 11.49, "CCSD(T)": 11.2}, "agreement": "They agree on its sign, and span 0.64 eV (6% of ωB97M-V's).", "of_which_eV": {"spin–orbit": 0.0}}, "adiabatic_ionisation_energy": {"eV": {"ωB97M-V": 10.75, "PBE0-D3(BJ)": 10.63, "r²SCAN-D4": 10.53, "B2GP-PLYP-D3(BJ)": 10.93, "CCSD(T)": 10.86}, "agreement": "They agree on its sign, and span 0.40 eV (4% of ωB97M-V's).", "of_which_eV": {"zero-point": -0.02, "spin–orbit": 0.0}}, "the_ion's_relaxation_from_the_neutral's_structure_in_ωB97M-V_eV": -0.38, "the_orbital_that_is_emptied_in_ωB97M-V": {"percent_on": {"O 2p": 98}, "rms_radius_Å": 1.6, "without_that_electron_it_is_a": "doublet"}}, "attachment": {"vertical_electron_affinity": {"eV": {"ωB97M-V": 2.12, "PBE0-D3(BJ)": 2.16, "r²SCAN-D4": 2.11, "B2GP-PLYP-D3(BJ)": 2.01, "CCSD(T)": 2.12}, "agreement": "They agree on its sign, and span 0.15 eV (7% of ωB97M-V's).", "of_which_eV": {"spin–orbit": 0.0}}, "adiabatic_electron_affinity": {"eV": {"ωB97M-V": 2.28, "PBE0-D3(BJ)": 2.29, "r²SCAN-D4": 2.28, "B2GP-PLYP-D3(BJ)": 2.21, "CCSD(T)": 2.31}, "agreement": "They agree on its sign, and span 0.10 eV (4% of ωB97M-V's).", "of_which_eV": {"zero-point": 0.02, "spin–orbit": 0.0}}, "anion's_vertical_detachment_energy": {"eV": {"ωB97M-V": 2.43, "PBE0-D3(BJ)": 2.45, "r²SCAN-D4": 2.38, "B2GP-PLYP-D3(BJ)": 2.24, "CCSD(T)": 2.36}, "agreement": "They agree on its sign, and span 0.21 eV (9% of ωB97M-V's).", "of_which_eV": {"spin–orbit": 0.0}}, "the_ion's_relaxation_from_the_neutral's_structure_in_ωB97M-V_eV": -0.14, "the_extra_electron's_orbital_in_the_relaxed_anion_in_ωB97M-V": {"percent_on": {"Nb 4d": 47, "Nb 5s": 34, "O 2p": 8, "beyond the free atoms' filled and partly filled shells": 10}, "rms_radius_Å": 1.7, "without_that_electron_it_is_a": "singlet"}}, "breaking": {"a_threshold_is": "The least energy that an electron has to bring, for two parts at rest in their lowest forms. An ion can appear later than that, since no barrier or rate of breaking is calculated, and attachment happens only at the molecule's resonances, which aren't calculated either. A negative threshold means that the step gives out energy. To break a bond into neutrals or an ion pair, an electron usually has to excite the molecule first, which can take several eV more than the energy given. Only the breaks that are listed were calculated, and another, such as one within a ligand or the loss of H2 or HX, may need less.", "breaks": [{"parts": [{"species": "NbOF", "name": "fluorooxoniobium", "spins": {"NbOF": "triplet", "NbOF⁺": "doublet", "NbOF⁻": "quartet"}, "in_ωB97M-V_eV": {"adiabatic ionisation energy": 7.92, "adiabatic electron affinity": 1.4}}, {"species": "O", "name": "oxygen atom", "spins": {"O": "triplet", "O⁺": "quartet", "O⁻": "doublet"}, "in_ωB97M-V_eV": {"adiabatic ionisation energy": 13.79, "adiabatic electron affinity": 1.47}}], "thresholds": [{"bond dissociation energy at 0 K": "NbO2F → NbOF + O", "eV": {"ωB97M-V": 6.68, "PBE0-D3(BJ)": 6.58, "r²SCAN-D4": 6.86, "B2GP-PLYP-D3(BJ)": 6.95, "CCSD(T)": 6.91}, "agreement": "They agree on its sign, and span 0.37 eV (6% of ωB97M-V's).", "of_which_eV": {"zero-point": -0.1, "spin–orbit": -0.01}}, {"dissociative ionisation": "e⁻ + NbO2F → NbOF⁺ + O + 2 e⁻", "eV": {"ωB97M-V": 14.6, "PBE0-D3(BJ)": 14.62, "r²SCAN-D4": 14.95, "B2GP-PLYP-D3(BJ)": 14.87, "CCSD(T)": 14.89}, "agreement": "They agree on its sign, and span 0.35 eV (2% of ωB97M-V's).", "of_which_eV": {"zero-point": -0.08, "spin–orbit": -0.01}, "dissociation_energy_of_NbO2F⁺_into_these_in_ωB97M-V_eV": 3.85}, {"dissociative ionisation": "e⁻ + NbO2F → NbOF + O⁺ + 2 e⁻", "eV": {"ωB97M-V": 20.47, "PBE0-D3(BJ)": 20.41, "r²SCAN-D4": 20.55, "B2GP-PLYP-D3(BJ)": 20.6, "CCSD(T)": 20.42}, "agreement": "They agree on its sign, and span 0.19 eV (1% of ωB97M-V's).", "of_which_eV": {"zero-point": -0.1, "spin–orbit": -0.01}, "dissociation_energy_of_NbO2F⁺_into_these_in_ωB97M-V_eV": 9.72}, {"dissociative attachment": "e⁻ + NbO2F → NbOF⁻ + O", "eV": {"ωB97M-V": 5.28, "PBE0-D3(BJ)": 5.14, "r²SCAN-D4": 5.47, "B2GP-PLYP-D3(BJ)": 5.61, "CCSD(T)": 5.45}, "agreement": "They agree on its sign, and span 0.47 eV (9% of ωB97M-V's).", "of_which_eV": {"zero-point": -0.11, "spin–orbit": 0.0}, "dissociation_energy_of_NbO2F⁻_into_these_in_ωB97M-V_eV": 7.56}, {"dissociative attachment": "e⁻ + NbO2F → NbOF + O⁻", "eV": {"ωB97M-V": 5.21, "PBE0-D3(BJ)": 5.22, "r²SCAN-D4": 5.37, "B2GP-PLYP-D3(BJ)": 5.57, "CCSD(T)": 5.52}, "agreement": "They agree on its sign, and span 0.36 eV (7% of ωB97M-V's).", "of_which_eV": {"zero-point": -0.1, "spin–orbit": -0.01}, "dissociation_energy_of_NbO2F⁻_into_these_in_ωB97M-V_eV": 7.49}, {"ion pair": "e⁻ + NbO2F → NbOF⁺ + O⁻ + e⁻", "eV": {"ωB97M-V": 13.13, "PBE0-D3(BJ)": 13.26, "r²SCAN-D4": 13.46, "B2GP-PLYP-D3(BJ)": 13.5, "CCSD(T)": 13.5}, "agreement": "They agree on its sign, and span 0.37 eV (3% of ωB97M-V's).", "of_which_eV": {"zero-point": -0.08, "spin–orbit": -0.01}}]}, {"parts": [{"species": "NbO2", "name": "niobium dioxide", "spins": {"NbO2": "doublet", "NbO2⁺": "singlet", "NbO2⁻": "singlet"}, "in_ωB97M-V_eV": {"adiabatic ionisation energy": 7.75, "adiabatic electron affinity": 1.76}}, {"species": "F", "name": "fluorine atom", "spins": {"F": "doublet", "F⁺": "triplet", "F⁻": "singlet"}, "in_ωB97M-V_eV": {"adiabatic ionisation energy": 17.43, "adiabatic electron affinity": 3.34}}], "thresholds": [{"bond dissociation energy at 0 K": "NbO2F → NbO2 + F", "eV": {"ωB97M-V": 6.16, "PBE0-D3(BJ)": 5.94, "r²SCAN-D4": 6.08, "B2GP-PLYP-D3(BJ)": 6.0, "CCSD(T)": 6.04}, "agreement": "They agree on its sign, and span 0.22 eV (4% of ωB97M-V's).", "of_which_eV": {"zero-point": -0.07, "spin–orbit": 0.0}}, {"dissociative ionisation": "e⁻ + NbO2F → NbO2⁺ + F + 2 e⁻", "eV": {"ωB97M-V": 13.91, "PBE0-D3(BJ)": 13.84, "r²SCAN-D4": 13.97, "B2GP-PLYP-D3(BJ)": 13.74, "CCSD(T)": 13.83}, "agreement": "They agree on its sign, and span 0.23 eV (2% of ωB97M-V's).", "of_which_eV": {"zero-point": -0.05, "spin–orbit": 0.0}, "dissociation_energy_of_NbO2F⁺_into_these_in_ωB97M-V_eV": 3.16}, {"dissociative ionisation": "e⁻ + NbO2F → NbO2 + F⁺ + 2 e⁻", "eV": {"ωB97M-V": 23.59, "PBE0-D3(BJ)": 23.37, "r²SCAN-D4": 23.6, "B2GP-PLYP-D3(BJ)": 23.37, "CCSD(T)": 23.36}, "agreement": "They agree on its sign, and span 0.24 eV (1% of ωB97M-V's).", "of_which_eV": {"zero-point": -0.07, "spin–orbit": 0.0}, "dissociation_energy_of_NbO2F⁺_into_these_in_ωB97M-V_eV": 12.85}, {"dissociative attachment": "e⁻ + NbO2F → NbO2⁻ + F", "eV": {"ωB97M-V": 4.4, "PBE0-D3(BJ)": 4.28, "r²SCAN-D4": 4.42, "B2GP-PLYP-D3(BJ)": 4.43, "CCSD(T)": 4.2}, "agreement": "They agree on its sign, and span 0.23 eV (5% of ωB97M-V's).", "of_which_eV": {"zero-point": -0.08, "spin–orbit": -0.01}, "dissociation_energy_of_NbO2F⁻_into_these_in_ωB97M-V_eV": 6.69}, {"dissociative attachment": "e⁻ + NbO2F → NbO2 + F⁻", "eV": {"ωB97M-V": 2.83, "PBE0-D3(BJ)": 2.72, "r²SCAN-D4": 2.79, "B2GP-PLYP-D3(BJ)": 2.65, "CCSD(T)": 2.7}, "agreement": "They agree on its sign, and span 0.18 eV (6% of ωB97M-V's).", "of_which_eV": {"zero-point": -0.07, "spin–orbit": 0.0}, "dissociation_energy_of_NbO2F⁻_into_these_in_ωB97M-V_eV": 5.11}, {"ion pair": "e⁻ + NbO2F → NbO2⁺ + F⁻ + e⁻", "eV": {"ωB97M-V": 10.58, "PBE0-D3(BJ)": 10.62, "r²SCAN-D4": 10.68, "B2GP-PLYP-D3(BJ)": 10.38, "CCSD(T)": 10.48}, "agreement": "They agree on its sign, and span 0.30 eV (3% of ωB97M-V's).", "of_which_eV": {"zero-point": -0.05, "spin–orbit": 0.0}}]}], "notes": ["In ωB97M-V the lowest dissociative ionisation here is e⁻ + NbO2F → NbO2⁺ + F + 2 e⁻, at 13.91 eV. It's the lowest in the other methods too.", "In ωB97M-V the lowest dissociative attachment here is e⁻ + NbO2F → NbO2 + F⁻, at 2.83 eV. It's the lowest in the other methods too."]}, "structures": [{"species": "NbO2F", "spin": "singlet", "starts_relaxed": {"by the learned potential": 16, "by DFT": 5}, "in_ωB97X-D3(BJ)": {"parts": [{"part": "Nb", "count": 1, "Hirshfeld_charge_e": 1.15}, {"part": "O", "count": 2, "distances_Å": {"Nb–O": 1.702}, "Hirshfeld_charge_e": -0.42}, {"part": "F", "count": 1, "distances_Å": {"Nb–F": 1.909}, "Hirshfeld_charge_e": -0.3}], "angles_degrees": {"F–Nb–O": [116], "O–Nb–O": [108]}, "zero_point_energy_eV": 0.214, "harmonic_wavenumbers_cm⁻¹": "162 218 342 662 1007 1058", "atoms_Å": "Nb 0.000 0.000 0.000; O -0.276 1.182 -1.192; O -1.052 0.307 1.302; F 1.827 -0.312 0.458"}}, {"species": "NbO2F⁺", "spin": "doublet", "⟨S²⟩_in_ωB97M-V": 0.77, "starts_relaxed": {"by the learned potential": 20, "by DFT": 8}, "in_ωB97X-D3(BJ)": {"parts": [{"part": "Nb", "count": 1, "Hirshfeld_charge_e": 1.45, "Hirshfeld_spin": -0.09}, {"part": "O", "count": 1, "distances_Å": {"Nb–O": 1.657}, "Hirshfeld_charge_e": -0.2, "Hirshfeld_spin": 0.21}, {"part": "O", "count": 1, "distances_Å": {"Nb–O": 1.837}, "Hirshfeld_charge_e": -0.08, "Hirshfeld_spin": 0.89}, {"part": "F", "count": 1, "distances_Å": {"Nb–F": 1.822}, "Hirshfeld_charge_e": -0.17, "Hirshfeld_spin": -0.01}], "angles_degrees": {"F–Nb–O": [109, 111], "O–Nb–O": [99]}, "zero_point_energy_eV": 0.195, "harmonic_wavenumbers_cm⁻¹": "178 215 250 659 775 1076", "atoms_Å": "Nb 0.000 0.000 0.000; O -0.637 0.198 -1.516; O -1.506 -0.613 0.855; F 1.293 -1.281 -0.063"}}, {"species": "NbO2F⁻", "spin": "doublet", "⟨S²⟩_in_ωB97M-V": 0.75, "starts_relaxed": {"by the learned potential": 20, "by DFT": 8}, "in_ωB97X-D3(BJ)": {"parts": [{"part": "Nb", "count": 1, "Hirshfeld_charge_e": 0.51, "Hirshfeld_spin": 0.98}, {"part": "O", "count": 2, "distances_Å": {"Nb–O": 1.748}, "Hirshfeld_charge_e": -0.57, "Hirshfeld_spin": 0.01}, {"part": "F", "count": 1, "distances_Å": {"Nb–F": 1.959}, "Hirshfeld_charge_e": -0.38, "Hirshfeld_spin": 0.01}], "angles_degrees": {"F–Nb–O": [117], "O–Nb–O": [112]}, "zero_point_energy_eV": 0.192, "harmonic_wavenumbers_cm⁻¹": "144 206 303 577 911 963", "atoms_Å": "Nb 0.000 0.000 0.000; O -0.271 1.165 -1.275; O -1.121 0.203 1.325; F 1.863 -0.385 0.468"}}], "notes_on_the_results": {"doubts": ["ωB97M-V is 0.37 eV from CCSD(T) for e⁻ + NbO2F → NbOF⁺ + O⁻ + e⁻, so the main value is unsure.", "CCSD(T) is unsure, since its triples move it by 0.65 eV for e⁻ + NbO2F → NbOF + O⁺ + 2 e⁻ (and over 0.6 eV for 1 more threshold).", "The doublet of NbOF⁻ lies too close to its quartet to be sure of its spin.", "In ωB97M-V, NbO2⁻ is a mixture of spins (⟨S²⟩ is 0.41, against 0.00 for a pure singlet), and no energy is corrected for that.", "In the reference determinant of B2GP-PLYP-D3(BJ), NbO2F⁺ at the neutral's structure is a mixture of spins (⟨S²⟩ is 0.93, against 0.75 for a pure doublet), which makes B2GP-PLYP-D3(BJ) less sure."]}, "run_times": ["search over shapes, conformers and spins, with the learned potential OrbMol-v2, 3 runs (3 to 4 atoms): 10 to 16 s each on 4 vCPUs (AMD EPYC, Intel Xeon).", "ωB97X-D3(BJ) relaxations of a neutral species, with its vibrations, and its single points in four functionals and with spin–orbit coupling, and its ions at that structure, its Hartree–Fock orbitals and its dipole in small fields, in PySCF, 5 runs (1 to 4 atoms): 14 to 523 s each on 4 vCPUs (AMD EPYC, Intel Xeon).", "CCSD(T) in a quadruple-zeta basis, in PySCF, 12 runs (3 to 4 atoms): 30 to 527 s each on 8 vCPUs (AMD EPYC, Intel Xeon).", "search over the ions' shapes, conformers and spins, with the learned potential OrbMol-v2, 3 runs (3 to 4 atoms): 12 to 22 s each on 4 vCPUs (AMD EPYC).", "ωB97X-D3(BJ) relaxations of a cation, with its vibrations, and its single points in four functionals and with spin–orbit coupling, in PySCF, 5 runs (1 to 4 atoms): 7 to 287 s each on 4 vCPUs (AMD EPYC).", "ωB97X-D3(BJ) relaxations of an anion, with its vibrations, and its single points in four functionals and with spin–orbit coupling, in PySCF, 5 runs (1 to 4 atoms): 10 to 479 s each on 4 vCPUs (AMD EPYC, Intel Xeon).", "CCSD(T) in a quadruple-zeta basis, in PySCF, 6 runs (1 atoms): 5 to 10 s each on 4 vCPUs (AMD EPYC)."]}